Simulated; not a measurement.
{"formula": "Rb3WF8", "space_group": "Cmc2_1", "property": "electric field gradients and quadrupole couplings", "method": {"name": "r²SCAN+U (U = 3 eV on W)", "program": "dft", "known_error": "In our tests on 74 crystals, none a known magnet or with a U, 83 quadrupole couplings lay typically 10% from the measured ones, but small ones can be far off, and in four salts with nearly degenerate d orbitals Fe's Mössbauer splittings were mostly 1.6 to 3 times too large."}, "notes": ["The gradients are for atoms at rest. Vzz is the tensor's principal value of largest size. A coupling is the size of eQVzz/h, for the isotope's tabulated quadrupole moment Q (Stone, IAEA, INDC(NDS)-0833, 2021). A site's number counts its element's sites in the structure's order.", "Spin–orbit coupling is left out, which can move the gradients at and beside W. In our tests it moved some heavy elements' by next to nothing, and Bi's in Bi₂Se₃ by over half.", "We haven't compared a gradient at W with measurement, so the known error doesn't cover it.", "The gradients are those of the magnetic state, whose order, uneven filling of the orbitals or slight distortion can give a site a gradient or an asymmetry that the structure's symmetry forbids. Where it makes a site's atoms differ, the largest is given. An NQR line leaves out the hyperfine field of that order, which would split it.", "The remaining notes are on the crystal's structure and ground state.", "The gap in r²SCAN+U may be too narrow, but a U on Mo or W can also open a gap in a crystal that is really a metal.", "The magnetic orders were compared without spin–orbit coupling, which is strong on W, and can change which is lowest.", "r²SCAN+U can choose the wrong magnetic order, or give one to a crystal that really has none.", "A U can give moments to a compound with one d electron that really has none, as it does the metal SrVO₃, and VO₂, whose ions really pair.", "With a U, an order of the d orbitals can distort a crystal far more than it really does."], "caution": "The crystal's structure or ground state is in some doubt; see the notes after the results.", "structure": {"cell": {"a": 8.601, "b": 14.736, "c": 6.546}, "sites": [["Rb", "4a", 0, 0.1573, 0], ["Rb", "8b", 0.2321, 0.078, 0.4962], ["W", "4a", 0, 0.3359, 0.5035], ["F", "4a", 0, 0.0003, 0.7421], ["F", "4a", 0, 0.2063, 0.4271], ["F", "4a", 0, 0.3388, 0.2055], ["F", "4a", 0, 0.44, 0.6883], ["F", "8b", 0.1453, 0.2831, 0.699], ["F", "8b", 0.1944, 0.3951, 0.4219]], "relaxed_in": "r²SCAN+U (U = 3 eV on W)", "starting_structure": "a guess, made by putting other elements into another crystal's structure, and relaxing or resizing it with learned potentials"}, "values": {"sites": {"Rb1": {"Vzz_1e21_V_per_m2": -2.78, "asymmetry": 0.22, "Vzz_axis": "along b", "isotope": "87Rb", "quadrupole_coupling_size_MHz": 8.97, "highest_NQR_line_MHz": 4.52}, "Rb2": {"Vzz_1e21_V_per_m2": -3.14, "asymmetry": 0.04, "Vzz_axis": "at 70° to its shortest bond (to F)", "isotope": "87Rb", "quadrupole_coupling_size_MHz": 10.1, "highest_NQR_line_MHz": 5.08}, "W": {"Vzz_1e21_V_per_m2": 41.7, "asymmetry": 0.02}, "F1": {"Vzz_1e21_V_per_m2": -1.04, "asymmetry": 0.0}, "F2": {"Vzz_1e21_V_per_m2": 11.5, "asymmetry": 0.01}, "F3": {"Vzz_1e21_V_per_m2": 12.6, "asymmetry": 0.36}, "F4": {"Vzz_1e21_V_per_m2": 10.2, "asymmetry": 0.54}, "F5": {"Vzz_1e21_V_per_m2": 10.5, "asymmetry": 0.15}, "F6": {"Vzz_1e21_V_per_m2": 10.4, "asymmetry": 0.58}}}, "ground_state": {"method": "r²SCAN+U", "program": "dft", "energy_above_hull_meV_per_atom": 0, "magnetic_order": "ferromagnetic", "kind_of_order_is_decided_in_this_method": false}, "notes_on_the_results": {"notes": ["The remaining notes are on the crystal's structure and ground state.", "The crystal's relaxation began in space group P6_3mc with 24 atoms in the primitive cell, and didn't keep that symmetry.", "The magnetic order is undecided, since the lowest states are too close to rank with confidence.", "The electrons with a U may settle in several states, and this is the lowest that a search found in this cell."]}, "run_times": {"this_property": ["r²SCAN+U single point with electric field gradients (24 atoms, 90 k-points, spin-polarised): 54 s on 16 vCPUs (Intel Xeon)."]}}